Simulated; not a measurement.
{"step": "Ru(EtCp)2* → Ru(EtCp)* + (EtCp)*", "abbreviations": {"EtCp": "ethylcyclopentadienyl, C7H9"}, "face": "Ru(10-11)", "about": "Part of a network of reactions for the thermal atomic layer deposition of Ru on itself. The slab was cut from the crystal at rev-vdW-DF2's lattice (a = 2.711, c = 4.276 Å), and is 6.5 Å thick, with its lowest 50% of atoms held. In rev-vdW-DF2 its surface energy is 10% above that of the lowest face that was tried, (0001). In rev-vdW-DF2's tests of this slab with Cl, CO and an adatom, a finer k-mesh than the energies' moved an energy of adsorption by up to 0.02 eV (1.0%), a wider cell (where the site was the same) by 0.008 eV (0.4%), and more held layers by 0.09 eV (4.8%), where the percentages are of those energies' mean size.", "method": "Plane-wave PAW DFT in our DFT code. rev-vdW-DF2 made the structures and vibrations, from starts that learned potentials proposed, and r²SCAN+rVV10, optB88-vdW and RPBE are single points on those structures. optB88-vdW is close kin to rev-vdW-DF2, so their agreement shows little, and RPBE has no dispersion, so it binds large fragments too weakly. A star marks what is adsorbed. Each fragment is alone in its cell on a clean face, where a film that grows is crowded and rough. Energies are electronic, with no zero-point energy unless they say so. The slab is Ru96, with its lowest 48 atoms held, in a cell of 1.59 nm² by 25 Å, with a dipole correction. Its k-mesh is 2×2 shifted for structures and 2×2 shifted for energies, which are extrapolated from a Gaussian smearing of 0.2 eV. Each energy had a search for lower electronic states. rev-vdW-DF2's also tested for a magnet, and the other methods have spin only where it found one. Wavenumbers are with the slab held still, so by the reduced mass the stretch of a bond to one of its atoms is too low, by up to about half where that atom is much the lighter. Reactants and products are each at their lowest found, and apart, from runs that aren't among those timed here. For a metal complex that any cycle doses, a whole silane, H2, O2, O3 and N2O, that is only among the forms in which it lands from the gas. Free molecules and solids were relaxed in rev-vdW-DF2 too, in cells and meshes of their own, and each method has one cutoff for them and the slab. Atoms count as bonded within 1.22 times the sum of their covalent radii plus 0.1 Å, and hollows of different stacking aren't told apart.", "search": "The learned potential PET-MAD began 64 scans, and refined the lowest. Another learned potential climbed from 32 copies of the lowest tops. DFT tried 3 of the lowest paths, and a lower one may exist. Moves between sites and conformers are taken to be faster than the step. One calculator jumped between all these structures, which is the likely cause of any warning on its trajectory's energy.", "known_errors": ["Against 15 barriers of small molecules on Ru, Rh, Ir and NiAl, derived from measurements (three are those of functionals that match molecular beams, one of them RPBE), the mean absolute error was 0.41 eV (46% of the mean size) in rev-vdW-DF2, 0.50 (55%) in r²SCAN+rVV10, 0.35 (39%) in optB88-vdW and 0.16 (18%) in RPBE. On average rev-vdW-DF2 put the 7 from the gas 0.56 eV (77%) too low, the 5 splittings on the surface 0.29 eV (31%) too low and the 3 recombinations 0.28 eV (22%) too high. In rev-vdW-DF2, 29 differences between them of over 0.2 eV (0.87 on average) were 58% off, and 86% had the right sign. So rev-vdW-DF2 missed our pass mark (0.2 eV and 25%, with differences under 50% off and 85% right in sign). RPBE met it. Trends between faces are barely tested. No measured case had a halogen, a precursor or a large ligand, or was on Mo or a silicide.", "In all 26 whole reactions that were checked against tabulated enthalpies (of metal halides, carbonyls and RuO₄), all four methods put the way from the gaseous precursor to the film too far uphill, by a mean 1.6 to 1.9 eV a molecule (47% to 57% of the mean size). Their spread doesn't show this error, and how it's shared among the steps is unknown.", "A random 162 steps were searched again on PET-MAD alone, about three times as hard and from another seed. In rev-vdW-DF2 its top was over 0.1 eV lower (about 14% of a typical barrier) in 24, and that much higher in 11. Only 10 of the lower ones were converged saddles that lead to the products, and those were at most 0.5 eV lower.", "As a test of the program alone, VASP made r²SCAN+rVV10 single points on the same structures for 1099 steps of smaller fragments without spin. Its barriers differed from our DFT code's by a mean 0.004 eV (0.6% of their mean size), and by at most 0.03."], "outcome": "The top is a saddle that was converged on DFT's forces, with a negative curvature along its mode. DFT relaxations from its two sides gave the structures before and after it. Those could stop at 0.05 eV/Å, so either may be a shelf and no true minimum. The saddle's mode hardly changes the reacting Ru–C distance, so it's mainly another motion, such as a turn, a slide or an approach to the slab.", "top_above_the_reactants_eV": {"rev-vdW-DF2": 1.39, "r²SCAN+rVV10": 1.42, "optB88-vdW": 1.33, "RPBE": 1.43, "range": "0.10 eV, 7% of their mean size (0.09 eV without RPBE)"}, "top_above_the_free_molecule_eV": {"rev-vdW-DF2": -0.28, "r²SCAN+rVV10": -0.65, "optB88-vdW": -0.28, "RPBE": 2.0, "range": "2.65 eV, 330% of their mean size (0.37 eV without RPBE)", "signs": "differ, but only by RPBE's"}, "reaction_energy_eV": {"rev-vdW-DF2": -3.01, "r²SCAN+rVV10": -3.2, "optB88-vdW": -2.94, "RPBE": -2.27, "range": "0.93 eV, 33% of their mean size (0.26 eV without RPBE)", "signs": "agree"}, "rates": {"about": "By transition-state theory, at kT/h over the highest in free energy of the top and the two sides, with no tunnelling, diffusion or count of equivalent paths. Where two fragments meet, a constant is per site, and is to be multiplied by both coverages. The adsorbate's atoms vibrate harmonically on a rigid slab, with imaginary modes and those under 50 cm⁻¹ raised to that, which understates the entropy of what is loosely bound.", "°C": [200, 300, 400], "forward": {"rev-vdW-DF2_zero_point_change_to_the_top_eV": -0.09, "rev-vdW-DF2_prefactor_over_the_top_at_300_°C_per_s": "1.6e+13", "log10_rate_constant_per_s": {"rev-vdW-DF2": [-0.6, 1.8, 3.6], "r²SCAN+rVV10": [-1.0, 1.5, 3.3], "optB88-vdW": [0.0, 2.4, 4.0], "RPBE": [-1.1, 1.5, 3.3], "range": [1.1, 0.9, 0.7], "range_without_RPBE": [1.0, 0.9, 0.7]}}, "backward": {"rev-vdW-DF2_zero_point_change_to_the_top_eV": -0.06, "rev-vdW-DF2_prefactor_over_the_top_at_300_°C_per_s": "3.4e+13", "log10_rate_constant_per_s": {"rev-vdW-DF2": [-32.8, -24.6, -18.9], "r²SCAN+rVV10": [-35.1, -26.6, -20.6], "optB88-vdW": [-31.4, -23.5, -18.0], "RPBE": [-25.3, -18.5, -13.7], "range": [9.8, 8.1, 6.9], "range_without_RPBE": [3.7, 3.1, 2.6]}}, "from_the_gas": {"about": "Of an ideal gas that is trapped at every collision, and then either leaves or takes this step, on 15 sites a nm².", "collisions_per_site_and_s_at_10_Pa": [4800.0, 4300.0, 4000.0], "log10_chance_per_collision": {"rev-vdW-DF2": [-0.5, -1.0, -1.5], "r²SCAN+rVV10": [0.0, 0.0, 0.0], "optB88-vdW": [-0.4, -1.0, -1.4], "RPBE": [-24.5, -21.0, -18.5], "range": [24.5, 21.0, 18.5], "range_without_RPBE": [0.5, 1.0, 1.5]}}}, "in_rev-vdW-DF2": {"apart": {"Ru(EtCp)2*": "C to 1 Ru (×2); C to 2 Ru (×2)", "Ru(EtCp)*": "Ru to 4 Ru", "(EtCp)*": "C to 1 Ru (×3); C to 2 Ru (×2)"}, "along_the_path": {"before": {"eV_against_the_top_on_the_structures_mesh": -1.37, "parting_Ru1–C32_Å": 2.22, "bonded": "C to 1 Ru (×2); C to 2 Ru (×2)"}, "top": {"eV_against_the_top_on_the_structures_mesh": 0.0, "parting_Ru1–C32_Å": 2.2, "bonded": "C to 1 Ru (×2); C to 2 Ru (×2)"}, "after": {"eV_against_the_top_on_the_structures_mesh": -2.79, "parting_Ru1–C32_Å": 3.36, "bonded": "Ru to 4 Ru; C to 1 Ru (×4); C to 2 Ru"}}, "at_the_top": {"bonds_to_the_slab_Å": {"C26–Ru(s)": [2.19], "C28–Ru(s)": [2.26, 2.35], "C30–Ru(s)": [2.25, 2.32], "C32–Ru(s)": [2.16]}, "own_bonds_Å": {"C2–C6": 1.52, "Ru1–C9": 2.16, "C6–C9": 1.5, "Ru1–C10": 2.13, "C9–C10": 1.44, "Ru1–C12": 2.15, "C10–C12": 1.45, "Ru1–C14": 2.14, "C12–C14": 1.43, "Ru1–C16": 2.12, "C9–C16": 1.45, "C14–C16": 1.44, "C18–C22": 1.53, "C22–C25": 1.5, "C25–C26": 1.43, "C26–C28": 1.47, "Ru1–C30": 2.34, "C28–C30": 1.5, "Ru1–H31": 1.97, "C30–H31": 1.18, "Ru1–C32": 2.2, "C25–C32": 1.44, "C30–C32": 1.51}, "bader_charge_e": -0.17, "bader_charges_e": {"Ru1": 0.54, "C2": 0.02, "C6": 0.06, "C9": -0.06, "C10": -0.1, "C12": -0.09, "C14": -0.08, "C16": -0.09, "C18": 0.02, "C22": 0.05, "C25": -0.02, "C26": -0.13, "C28": -0.2, "C30": -0.3, "C32": -0.31}, "work_function_eV": {"clean": 5.2, "with_it": 3.77}, "d_band_centre_of_the_bonded_atoms_when_clean_eV": -1.38, "largest_move_of_a_slab_atom_Å": 0.12, "wavenumbers_cm-1": "76i 30 38 55 59 61 63 89 93 95 130 154 174 212 224 243 258 284 327 369 387 408 425 429 461 506 515 544 559 589 596 613 677 723 734 746 748 793 810 812 826 844 857 869 873 885 929 961 966 982 995 1027 1039 1041 1044 1048 1050 1100 1123 1177 1179 1205 1206 1230 1234 1271 1291 1329 1337 1353 1362 1364 1368 1380 1381 1408 1429 1439 1441 1446 1449 2227 2751 2764 2854 2869 2909 2916 2920 2922 2979 2979 3006 3014 3086 3098 3128 3136 3145", "structure_Å": "Ru1 0.00 0.00 3.63; C2 3.52 -1.51 3.49; H3 3.33 -0.54 3.00; H4 3.89 -1.31 4.51; H5 4.32 -2.02 2.93; C6 2.26 -2.37 3.51; H7 2.47 -3.36 3.97; H8 1.95 -2.61 2.47; C9 1.08 -1.77 4.22; C10 1.10 -0.80 5.28; H11 1.99 -0.33 5.69; C12 -0.26 -0.54 5.69; H13 -0.57 0.14 6.48; C14 -1.12 -1.33 4.88; H15 -2.21 -1.34 4.91; C16 -0.30 -2.07 3.95; H17 -0.66 -2.74 3.16; C18 -2.89 2.94 3.65; H19 -3.62 3.61 4.12; H20 -2.69 2.11 4.34; H21 -3.37 2.52 2.74; C22 -1.62 3.69 3.29; H23 -1.17 4.15 4.19; H24 -1.87 4.55 2.62; C25 -0.57 2.88 2.60; C26 0.75 3.34 2.29; H27 1.20 4.21 2.78; C28 1.52 2.23 1.71; H29 2.57 2.08 2.02; C30 0.60 1.04 1.63; H31 1.01 -0.02 1.94; C32 -0.71 1.51 2.19; H33 -1.57 0.84 2.47; Ru(s) 0.77 3.65 0.12; Ru(s) 2.81 1.93 -0.24; Ru(s) 1.05 -0.15 -0.23; Ru(s) -1.03 1.52 0.06"}}, "notes": ["Ru(EtCp)2* is taken as it lands from the gas, with no full bond from its Ru to the slab. A form with one may be much lower, and may be the one in which it lands on another face.", "Whatever has over nine atoms other than H is in a wider cell than the rest. Each energy is taken against its own cell's clean slab.", "In RPBE the reactant lies above the free molecule at this structure, so that method's rates here mean little."], "run_times": ["a search for a fragment's poses with the learned potential PET-MAD (129 atoms): 1,584 s on 16 vCPUs (AMD EPYC).", "a search for a step's saddles with the learned potential PET-MAD (129 atoms): 6,797 s on 16 vCPUs (Intel Xeon).", "rev-vdW-DF2 search for a saddle and its ends in our DFT code, with the learned potential PET-MAD choosing the steps, 2 runs (129 atoms): 1,651 to 9,050 s each on 16 vCPUs (Intel Xeon).", "rev-vdW-DF2 relaxation of a slab in our DFT code (96 atoms): 107 s on 16 vCPUs (Intel Xeon).", "rev-vdW-DF2 single point on a slab in our DFT code, with a search for lower electronic states, 3 runs (96 to 129 atoms): 45 to 2,231 s each on 16 vCPUs (AMD EPYC, Intel Xeon).", "r²SCAN+rVV10 single point on a slab in our DFT code, with a search for lower electronic states, 2 runs (96 to 129 atoms): 341 to 422 s each on 16 vCPUs (AMD EPYC, Intel Xeon).", "optB88-vdW single point on a slab in our DFT code, with a search for lower electronic states, 2 runs (96 to 129 atoms): 58 to 88 s each on 16 vCPUs (AMD EPYC).", "RPBE single point on a slab in our DFT code, with a search for lower electronic states, 2 runs (96 to 129 atoms): 39 to 58 s each on 16 vCPUs (AMD EPYC, Intel Xeon).", "searches for saddles and their ends with a learned potential, and not DFT (129 atoms): 23 s on one shared H100.", "rev-vdW-DF2 force constants of an adsorbate by finite differences in our DFT code, 6 runs (129 atoms): 1,111 to 3,694 s each on 16 vCPUs (AMD EPYC, Intel Xeon)."]}